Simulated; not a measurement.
{"series": "Wet etching by NH₃, with 3 further water molecules: Si–SiH₃, with H or OH on the centre", "what_changes": "the number of OH groups on the centre", "about": "These values are gathered from the members' own records, and the series may have further members that aren't given here. A pair of members is compared in the methods that have both. The methods disagree on it if two put it in opposite orders, each by more than any stated margin, and it's otherwise too close to tell if one is within that margin. Signs are counted likewise. A percentage is null where the mean size is within the margin. Agreement between methods doesn't show that they're right.", "quantities": [{"quantity": "the free-energy barrier at 25 °C, in kJ/mol, as the largest rise from the separate reactants, their complex or an intermediate", "methods_and_checks": ["Each cluster is a free molecule, whose name gives the bond that breaks after a dash, or as atoms 1 and 2 of its SMILES, and one step's rate isn't a film's etch rate. The functionals' values are def2-TZVPD single points by PySCF 2.15.1, in SMD water unless another continuum is named, on B3LYP-D4's structures, which a learned potential proposed, and with B3LYP-D4's vibrations. Any CCSD(T) is Psi4 1.11's DLPNO, with MP2's correction to the basis limit and ωB97M-V's solvation. The separate reactants are the cluster alone, and the etchant with its waters, each at 1 mol/L but for water, which is pure. Every method's barrier is along the path whose top is the lowest found by ωB97M-V, though it may start from a minimum beside that path, and every method's highest free energy is on that same path, which needn't be the lowest by the other methods. These calculations missed their check against measurements. ωB97M-V's barriers are 13 kJ/mol (17%) off on average for molecules in water, and order 49 of 53 clearly different pairs rightly, but its differences are about as far off as the measured ones are large. Against films' etch rates it's 27 kJ/mol (30%) off for Si, Ge and their compounds, and 44 (54%) too low for metals' oxides. It orders only 24 of 35 clear pairs of films rightly, and wrongly makes nitride faster than silica in dilute HF, and Ge slower than Si in H₂O₂."], "members": [{"member": "SiH₃–SiH₃", "note": "Direct. Its record lists a doubt.", "ωB97M-V": 138.8, "PBE0-D3(BJ)": 144.9, "r²SCAN-D4": 148.6, "LC-ωPBE-D3(BJ)": 154.1, "CCSD(T)": 151.4, "ωB97M-V in C-PCM": 147.0}, {"member": "Si(OH)₃–SiH₃", "note": "Associative.", "ωB97M-V": 95.0, "PBE0-D3(BJ)": 96.9, "r²SCAN-D4": 96.5, "LC-ωPBE-D3(BJ)": 112.9, "CCSD(T)": 107.5, "ωB97M-V in C-PCM": 96.7}], "agreement": {"margin": 4.0, "all methods": {"on_each_member's_sign": {"agree": 2, "disagree": 0}, "on_each_pair's_order": {"agree": 1, "disagree": 0}}, "PBE0-D3(BJ) against ωB97M-V": {"on_each_member's_sign": {"agree": 2, "disagree": 0}, "on_each_pair's_order": {"agree": 1, "disagree": 0}, "mean_difference": 4.0, "mean_absolute_difference_as_percent_of_the_mean_size": 3.4, "mean_absolute_difference_in_changes_between_members_as_percent_of_their_mean_size": 9.6}, "r²SCAN-D4 against ωB97M-V": {"on_each_member's_sign": {"agree": 2, "disagree": 0}, "on_each_pair's_order": {"agree": 1, "disagree": 0}, "mean_difference": 5.65, "mean_absolute_difference_as_percent_of_the_mean_size": 4.8, "mean_absolute_difference_in_changes_between_members_as_percent_of_their_mean_size": 18.9}, "LC-ωPBE-D3(BJ) against ωB97M-V": {"on_each_member's_sign": {"agree": 2, "disagree": 0}, "on_each_pair's_order": {"agree": 1, "disagree": 0}, "mean_difference": 16.6, "mean_absolute_difference_as_percent_of_the_mean_size": 14.2, "mean_absolute_difference_in_changes_between_members_as_percent_of_their_mean_size": 5.9}, "CCSD(T) against ωB97M-V": {"on_each_member's_sign": {"agree": 2, "disagree": 0}, "on_each_pair's_order": {"agree": 1, "disagree": 0}, "mean_difference": 12.5, "mean_absolute_difference_as_percent_of_the_mean_size": 10.7, "mean_absolute_difference_in_changes_between_members_as_percent_of_their_mean_size": 0.2}, "ωB97M-V in C-PCM against ωB97M-V": {"on_each_member's_sign": {"agree": 2, "disagree": 0}, "on_each_pair's_order": {"agree": 1, "disagree": 0}, "mean_difference": 4.95, "mean_absolute_difference_as_percent_of_the_mean_size": 4.2, "mean_absolute_difference_in_changes_between_members_as_percent_of_their_mean_size": 14.8}}}, {"quantity": "the path's highest free energy above the separate reactants at 25 °C, in kJ/mol", "methods_and_checks": ["Each cluster is a free molecule, whose name gives the bond that breaks after a dash, or as atoms 1 and 2 of its SMILES, and one step's rate isn't a film's etch rate. The functionals' values are def2-TZVPD single points by PySCF 2.15.1, in SMD water unless another continuum is named, on B3LYP-D4's structures, which a learned potential proposed, and with B3LYP-D4's vibrations. Any CCSD(T) is Psi4 1.11's DLPNO, with MP2's correction to the basis limit and ωB97M-V's solvation. The separate reactants are the cluster alone, and the etchant with its waters, each at 1 mol/L but for water, which is pure. Every method's barrier is along the path whose top is the lowest found by ωB97M-V, though it may start from a minimum beside that path, and every method's highest free energy is on that same path, which needn't be the lowest by the other methods. These calculations missed their check against measurements. ωB97M-V's barriers are 13 kJ/mol (17%) off on average for molecules in water, and order 49 of 53 clearly different pairs rightly, but its differences are about as far off as the measured ones are large. Against films' etch rates it's 27 kJ/mol (30%) off for Si, Ge and their compounds, and 44 (54%) too low for metals' oxides. It orders only 24 of 35 clear pairs of films rightly, and wrongly makes nitride faster than silica in dilute HF, and Ge slower than Si in H₂O₂."], "members": [{"member": "SiH₃–SiH₃", "ωB97M-V": 138.8, "PBE0-D3(BJ)": 144.9, "r²SCAN-D4": 148.6, "LC-ωPBE-D3(BJ)": 154.1, "CCSD(T)": 151.4, "ωB97M-V in C-PCM": 147.0}, {"member": "Si(OH)₃–SiH₃", "ωB97M-V": 95.0, "PBE0-D3(BJ)": 96.9, "r²SCAN-D4": 96.5, "LC-ωPBE-D3(BJ)": 112.9, "CCSD(T)": 107.5, "ωB97M-V in C-PCM": 96.7}], "agreement": {"margin": 4.0, "all methods": {"on_each_member's_sign": {"agree": 2, "disagree": 0}, "on_each_pair's_order": {"agree": 1, "disagree": 0}}, "PBE0-D3(BJ) against ωB97M-V": {"on_each_member's_sign": {"agree": 2, "disagree": 0}, "on_each_pair's_order": {"agree": 1, "disagree": 0}, "mean_difference": 4.0, "mean_absolute_difference_as_percent_of_the_mean_size": 3.4, "mean_absolute_difference_in_changes_between_members_as_percent_of_their_mean_size": 9.6}, "r²SCAN-D4 against ωB97M-V": {"on_each_member's_sign": {"agree": 2, "disagree": 0}, "on_each_pair's_order": {"agree": 1, "disagree": 0}, "mean_difference": 5.65, "mean_absolute_difference_as_percent_of_the_mean_size": 4.8, "mean_absolute_difference_in_changes_between_members_as_percent_of_their_mean_size": 18.9}, "LC-ωPBE-D3(BJ) against ωB97M-V": {"on_each_member's_sign": {"agree": 2, "disagree": 0}, "on_each_pair's_order": {"agree": 1, "disagree": 0}, "mean_difference": 16.6, "mean_absolute_difference_as_percent_of_the_mean_size": 14.2, "mean_absolute_difference_in_changes_between_members_as_percent_of_their_mean_size": 5.9}, "CCSD(T) against ωB97M-V": {"on_each_member's_sign": {"agree": 2, "disagree": 0}, "on_each_pair's_order": {"agree": 1, "disagree": 0}, "mean_difference": 12.5, "mean_absolute_difference_as_percent_of_the_mean_size": 10.7, "mean_absolute_difference_in_changes_between_members_as_percent_of_their_mean_size": 0.2}, "ωB97M-V in C-PCM against ωB97M-V": {"on_each_member's_sign": {"agree": 2, "disagree": 0}, "on_each_pair's_order": {"agree": 1, "disagree": 0}, "mean_difference": 4.95, "mean_absolute_difference_as_percent_of_the_mean_size": 4.2, "mean_absolute_difference_in_changes_between_members_as_percent_of_their_mean_size": 14.8}}}, {"quantity": "the free energy of the whole reaction with the neutral reagent, between separate molecules with no explicit water at 25 °C, in kJ/mol", "methods_and_checks": ["Each cluster is a free molecule, whose name gives the bond that breaks after a dash, or as atoms 1 and 2 of its SMILES, and one step's rate isn't a film's etch rate. The functionals' values are def2-TZVPD single points by PySCF 2.15.1, in SMD water unless another continuum is named, on B3LYP-D4's structures, which a learned potential proposed, and with B3LYP-D4's vibrations. Any CCSD(T) is Psi4 1.11's DLPNO, with MP2's correction to the basis limit and ωB97M-V's solvation. The separate reactants are the cluster alone, and the etchant with its waters, each at 1 mol/L but for water, which is pure.", "Against eight measured equilibria, ωB97M-V's net reactions are 28 kJ/mol (109%) too favourable for the four in which HF replaces a borate's OH, and 6 (47%) off on average for the rest."], "members": [{"member": "SiH₃–SiH₃", "ωB97M-V": -43.9, "PBE0-D3(BJ)": -25.7, "r²SCAN-D4": -34.0, "LC-ωPBE-D3(BJ)": -33.0, "CCSD(T)": -38.6, "ωB97M-V in C-PCM": -42.9}, {"member": "Si(OH)₃–SiH₃", "ωB97M-V": -85.2, "PBE0-D3(BJ)": -67.7, "r²SCAN-D4": -77.2, "LC-ωPBE-D3(BJ)": -74.8, "CCSD(T)": -80.9, "ωB97M-V in C-PCM": -83.6}], "agreement": {"margin": 4.0, "all methods": {"on_each_member's_sign": {"agree": 2, "disagree": 0}, "on_each_pair's_order": {"agree": 1, "disagree": 0}}, "PBE0-D3(BJ) against ωB97M-V": {"on_each_member's_sign": {"agree": 2, "disagree": 0}, "on_each_pair's_order": {"agree": 1, "disagree": 0}, "mean_difference": 17.9, "mean_absolute_difference_as_percent_of_the_mean_size": 27.7, "mean_absolute_difference_in_changes_between_members_as_percent_of_their_mean_size": 1.7}, "r²SCAN-D4 against ωB97M-V": {"on_each_member's_sign": {"agree": 2, "disagree": 0}, "on_each_pair's_order": {"agree": 1, "disagree": 0}, "mean_difference": 8.95, "mean_absolute_difference_as_percent_of_the_mean_size": 13.9, "mean_absolute_difference_in_changes_between_members_as_percent_of_their_mean_size": 4.6}, "LC-ωPBE-D3(BJ) against ωB97M-V": {"on_each_member's_sign": {"agree": 2, "disagree": 0}, "on_each_pair's_order": {"agree": 1, "disagree": 0}, "mean_difference": 10.7, "mean_absolute_difference_as_percent_of_the_mean_size": 16.5, "mean_absolute_difference_in_changes_between_members_as_percent_of_their_mean_size": 1.2}, "CCSD(T) against ωB97M-V": {"on_each_member's_sign": {"agree": 2, "disagree": 0}, "on_each_pair's_order": {"agree": 1, "disagree": 0}, "mean_difference": 4.8, "mean_absolute_difference_as_percent_of_the_mean_size": 7.4, "mean_absolute_difference_in_changes_between_members_as_percent_of_their_mean_size": 2.4}, "ωB97M-V in C-PCM against ωB97M-V": {"on_each_member's_sign": {"agree": 2, "disagree": 0}, "on_each_pair's_order": {"agree": 1, "disagree": 0}, "mean_difference": 1.3, "mean_absolute_difference_as_percent_of_the_mean_size": 2.0, "mean_absolute_difference_in_changes_between_members_as_percent_of_their_mean_size": 1.5}}}]}